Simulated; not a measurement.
{"material": "amorphous Ti₀.₈Al₀.₂O₁.₉ on InGaAs₂", "family": "amorphous insulators on silicon, germanium and other cubic channels", "design": {"channel": "InGaAs2", "host": "Ti", "guest": "Al", "share": 0.2, "nitrogen": 0}, "what": "one periodic stack of amorphous Ti₀.₈Al₀.₂O₁.₉ and InGaAs₂(001), with two interfaces", "formula": "Al10Ga24In24Ti40As40O107", "method": "A stack is periodic, with two abrupt interfaces on InGaAs₂(001), and has no native oxide, interlayer, hydrogen or fixed charge. Both of the channel's faces end in Ga and In. The insulator has just enough extra anions to take the electrons of the faces' cut bonds. The channel is an unstrained, ordered cell of eight atoms, and not a random alloy. The insulator was melted and quenched between the faces by the learned potential PET-MAD, with every mass set to 25 u, under restraints that keep the channel whole, its back bonds free of anions, the anions apart and the film unpolarised. Then r²SCAN relaxed it for up to about eight steps at one k-point, with the channel's inner planes held, and lined up the two sides by the potentials at their atoms. The insulator's edges are medians over 6 cells of the glass alone, which PET-MAD quenched and r²SCAN relaxed. They are from PBE0 with 1/ε∞ of exact exchange, in one snapshot of PET-MAD's zero-point and 300 K vibrations. The channel's edges are HSE06's at r²SCAN's lattice, with the valence edge raised as spin–orbit coupling raises r²SCAN's. The code is our DFT code, but for the channel's lattice and spin–orbit shift and the glass's ε∞, which are VASP's.", "check_against_measurements": {"summary": "This method failed its check, against internal photoemission from one group on 12 channels and photoemission from seven groups on silicon. Between channels, a change in the insulator's conduction edge over the channel's valence edge was 0.68 eV off (root mean square), where 0.5 was allowed and predicting no change gives 0.70. A change of insulator was 0.69 eV off for electrons, against 0.64, and 0.87 for holes, against 0.92. Without silica, both were about twice as far off as predicting no change. Against internal photoemission, the conduction edges of insulators other than silica lay 0.5 eV too low on silicon, on average, and 0.5 eV too high on germanium. Barriers for holes were 0.7 eV too high on average, and Al₂O₃'s and HfO₂'s on silicon 0.9 to 2.3 eV too high. Nine of the alloy channels weren't compared, SiGe among them. The channel's gap, which the barrier for electrons subtracts, is unchecked, as are the density, the permittivity and the bonds.", "properties": {}}, "caveats": ["The potential feels no long-range field, and it sets where the ions near the interface end up, and so the interface's dipole. Melting eight pairs again in r²SCAN moved their mean barriers by up to 0.7 eV, and the standard errors leave that out.", "A stack has a gap if r²SCAN gives it over 0.3 eV at its one k-point. The others are averaged in, and the mean is unsound if they are the majority.", "By our own rule, a cell is partly crystallised if its cations' strongest Bragg peak is over half a perfect crystal's. Glassy ones have 0.15 to 0.4 of it, and some lie between.", "The hybrid's gaps of these glasses can miss those of real films by about 2 eV either way. Silica's is 9.9 eV against a measured 8.9 (Afanas'ev and Stesmans, 2000)."], "this_stack": {"electron_barrier_ev": 1.417, "hole_barrier_ev": 2.785, "r2scan_gap_at_one_k_point_ev": 1.396}, "mean_of_all_stacks": {"electron_barrier_ev": 1.65, "hole_barrier_ev": 2.548, "percent_with_a_gap": 100.0}, "partly_crystallised": false, "strongest_bragg_peak_of_the_cations": 0.225, "mean_atom_of_the_channel_faces": {"bonds_to_insulator_anions": 2.25, "bonds_to_insulator_cations": 0.25, "bonds_along_the_face": 0.0, "share_with_under_four_bonds": 0.0}, "largest_force_left_ev_angstrom": 0.105, "quench_ps": 13.8, "structure_from_learned_potential": {"lattice_angstrom": [[11.782, 0.0, 0.0], [0.0, 11.782, 0.0], [0.0, 0.0, 32.138]], "sites_fractional": [["Ga", 0.9814, 0.9904, 0.4667], ["In", 0.2724, 0.2706, 0.4523], ["Ga", 0.0087, 0.4871, 0.4469], ["In", 0.1998, 0.7233, 0.4569], ["Ga", 0.5343, 0.9727, 0.476], ["In", 0.7691, 0.2835, 0.4523], ["Ga", 0.453, 0.5063, 0.4625], ["In", 0.7902, 0.7595, 0.4595], ["As", 0.1206, 0.3632, 0.4036], ["As", 0.4022, 0.1184, 0.4181], ["As", 0.0989, 0.8732, 0.4101], ["As", 0.371, 0.6369, 0.4126], ["As", 0.5968, 0.3847, 0.4178], ["As", 0.8859, 0.1243, 0.4149], ["As", 0.6229, 0.8661, 0.4172], ["As", 0.8906, 0.622, 0.4089], ["Ga", 0.9968, 0.2416, 0.3642], ["In", 0.2523, 0.0007, 0.3708], ["Ga", 0.0011, 0.7493, 0.3635], ["In", 0.2524, 0.5033, 0.3645], ["Ga", 0.4964, 0.2473, 0.3683], ["In", 0.7469, 0.9992, 0.3687], ["Ga", 0.5015, 0.752, 0.3679], ["In", 0.7423, 0.4976, 0.3679], ["As", 0.1151, 0.125, 0.3208], ["As", 0.385, 0.375, 0.3208], ["As", 0.1151, 0.625, 0.3208], ["As", 0.385, 0.875, 0.3208], ["As", 0.6151, 0.125, 0.3208], ["As", 0.885, 0.375, 0.3208], ["As", 0.6151, 0.625, 0.3208], ["As", 0.885, 0.875, 0.3208], ["Ga", 0.0, 0.0, 0.2749], ["In", 0.25, 0.25, 0.2749], ["Ga", 0.0, 0.5, 0.2749], ["In", 0.25, 0.75, 0.2749], ["Ga", 0.5, 0.0, 0.2749], ["In", 0.75, 0.25, 0.2749], ["Ga", 0.5, 0.5, 0.2749], ["In", 0.75, 0.75, 0.2749], ["As", 0.1151, 0.375, 0.2291], ["As", 0.385, 0.125, 0.2291], ["As", 0.1151, 0.875, 0.2291], ["As", 0.385, 0.625, 0.2291], ["As", 0.6151, 0.375, 0.2291], ["As", 0.885, 0.125, 0.2291], ["As", 0.6151, 0.875, 0.2291], ["As", 0.885, 0.625, 0.2291], ["Ga", 0.0, 0.25, 0.1833], ["In", 0.25, 0.0, 0.1833], ["Ga", 0.0, 0.75, 0.1833], ["In", 0.25, 0.5, 0.1833], ["Ga", 0.5, 0.25, 0.1833], ["In", 0.75, 0.0, 0.1833], ["Ga", 0.5, 0.75, 0.1833], ["In", 0.75, 0.5, 0.1833], ["As", 0.1151, 0.125, 0.1375], ["As", 0.385, 0.375, 0.1375], ["As", 0.1151, 0.625, 0.1375], ["As", 0.385, 0.875, 0.1375], ["As", 0.6151, 0.125, 0.1375], ["As", 0.885, 0.375, 0.1375], ["As", 0.6151, 0.625, 0.1375], ["As", 0.885, 0.875, 0.1375], ["Ga", 0.9922, 0.0041, 0.0922], ["In", 0.2501, 0.2517, 0.0898], ["Ga", 0.0022, 0.4976, 0.0925], ["In", 0.2493, 0.7522, 0.0913], ["Ga", 0.4981, 0.0035, 0.0924], ["In", 0.7434, 0.2586, 0.0899], ["Ga", 0.5107, 0.5013, 0.0905], ["In", 0.7527, 0.7479, 0.0892], ["As", 0.1139, 0.3792, 0.0426], ["As", 0.3846, 0.1209, 0.044], ["As", 0.1021, 0.8696, 0.0467], ["As", 0.3997, 0.6415, 0.047], ["As", 0.6065, 0.3755, 0.0422], ["As", 0.8949, 0.1408, 0.0473], ["As", 0.6168, 0.8868, 0.0455], ["As", 0.8905, 0.6131, 0.0445], ["Ga", 0.9993, 0.2704, 0.9888], ["In", 0.2133, 0.0195, 0.007], ["Ga", 0.0253, 0.7189, 0.0009], ["In", 0.2616, 0.5143, 0.0078], ["Ga", 0.4907, 0.2016, 0.9837], ["In", 0.7407, 0.0353, 0.0063], ["Ga", 0.4912, 0.7836, 0.998], ["In", 0.7715, 0.4698, 0.9983], ["O", 0.2607, 0.5801, 0.5494], ["O", 0.3305, 0.4234, 0.4848], ["Ti", 0.9026, 0.3642, 0.5348], ["O", 0.882, 0.0726, 0.8509], ["O", 0.8487, 0.3166, 0.9698], ["Ti", 0.0221, 0.4149, 0.8897], ["Ti", 0.5189, 0.4512, 0.6628], ["Al", 0.532, 0.9828, 0.8494], ["O", 0.751, 0.3018, 0.8136], ["O", 0.1305, 0.8123, 0.7424], ["O", 0.5588, 0.4936, 0.93], ["Ti", 0.4855, 0.6567, 0.7178], ["Ti", 0.2544, 0.3519, 0.6329], ["Al", 0.7263, 0.5394, 0.6027], ["Ti", 0.5863, 0.695, 0.5335], ["O", 0.5555, 0.8539, 0.5201], ["O", 0.0674, 0.1771, 0.7045], ["Ti", 0.6154, 0.2653, 0.8415], ["O", 0.7265, 0.3871, 0.7348], ["O", 0.9309, 0.8451, 0.4864], ["Ti", 0.3993, 0.1807, 0.8803], ["O", 0.6252, 0.6453, 0.5878], ["Ti", 0.6614, 0.7724, 0.8566], ["O", 0.6656, 0.9454, 0.8732], ["O", 0.6502, 0.449, 0.6351], ["O", 0.7407, 0.6287, 0.7231], ["Ti", 0.9638, 0.5798, 0.5773], ["Al", 0.0123, 0.1476, 0.8434], ["O", 0.7253, 0.6944, 0.513], ["O", 0.3836, 0.4632, 0.8654], ["Al", 0.769, 0.2523, 0.7575], ["O", 0.4679, 0.1115, 0.9372], ["O", 0.2093, 0.3575, 0.5761], ["O", 0.9021, 0.3997, 0.4762], ["O", 0.7367, 0.0843, 0.5844], ["O", 0.452, 0.0573, 0.709], ["Ti", 0.9836, 0.8088, 0.7238], ["Ti", 0.8498, 0.7736, 0.6423], ["Ti", 0.9002, 0.667, 0.9138], ["O", 0.5475, 0.9044, 0.6124], ["O", 0.7562, 0.7405, 0.9006], ["Ti", 0.5536, 0.1639, 0.6951], ["O", 0.8415, 0.6299, 0.6161], ["Ti", 0.7688, 0.9865, 0.7117], ["O", 0.2895, 0.958, 0.6572], ["O", 0.1323, 0.8892, 0.8231], ["Ti", 0.2337, 0.9768, 0.5205], ["O", 0.248, 0.2024, 0.6484], ["Ti", 0.1762, 0.09, 0.677], ["O", 0.2807, 0.7106, 0.8161], ["Ti", 0.7698, 0.0628, 0.8859], ["O", 0.0944, 0.9219, 0.5607], ["Ti", 0.7292, 0.7368, 0.7611], ["O", 0.649, 0.1847, 0.9833], ["Ti", 0.7665, 0.1014, 0.5295], ["O", 0.0748, 0.1113, 0.7947], ["O", 0.7826, 0.2558, 0.5176], ["O", 0.5675, 0.1237, 0.8338], ["O", 0.5977, 0.7002, 0.9705], ["O", 0.9815, 0.2488, 0.5595], ["O", 0.9034, 0.7396, 0.7648], ["O", 0.1547, 0.4732, 0.8795], ["Ti", 0.1962, 0.4691, 0.5202], ["O", 0.5034, 0.3169, 0.6988], ["O", 0.8261, 0.119, 0.7356], ["O", 0.5146, 0.5894, 0.5041], ["O", 0.3937, 0.418, 0.6333], ["O", 0.6262, 0.2073, 0.7459], ["O", 0.5217, 0.848, 0.8272], ["O", 0.9485, 0.7591, 0.9527], ["Ti", 0.1698, 0.5873, 0.9229], ["Ti", 0.055, 0.5428, 0.6762], ["O", 0.9098, 0.493, 0.854], ["Ti", 0.4628, 0.9249, 0.5608], ["O", 0.3449, 0.2372, 0.8306], ["O", 0.9943, 0.9704, 0.7448], ["O", 0.1493, 0.64, 0.98], ["Ti", 0.6075, 0.0604, 0.6134], ["O", 0.3071, 0.9177, 0.5746], ["Al", 0.3868, 0.9862, 0.9322], ["O", 0.4143, 0.8697, 0.9619], ["O", 0.8676, 0.891, 0.6861], ["O", 0.0975, 0.1073, 0.8843], ["O", 0.0589, 0.5685, 0.6179], ["O", 0.5127, 0.0661, 0.567], ["O", 0.5671, 0.6727, 0.8766], ["Ti", 0.9856, 0.1464, 0.7487], ["O", 0.1991, 0.7588, 0.6121], ["O", 0.4656, 0.8097, 0.6868], ["O", 0.9789, 0.7162, 0.6762], ["O", 0.5574, 0.718, 0.7638], ["O", 0.5115, 0.2965, 0.8845], ["O", 0.1576, 0.4232, 0.6649], ["O", 0.1534, 0.3033, 0.5006], ["Ti", 0.13, 0.7461, 0.8423], ["O", 0.3539, 0.6642, 0.7452], ["O", 0.0082, 0.5471, 0.9265], ["O", 0.2194, 0.1123, 0.5509], ["O", 0.2895, 0.2452, 0.9102], ["Al", 0.9252, 0.6204, 0.8154], ["O", 0.3634, 0.8874, 0.7642], ["O", 0.4387, 0.7436, 0.5763], ["O", 0.2436, 0.7953, 0.5142], ["O", 0.7189, 0.2152, 0.892], ["O", 0.8236, 0.467, 0.5677], ["Ti", 0.1364, 0.9515, 0.7694], ["O", 0.9899, 0.7101, 0.5495], ["Ti", 0.2134, 0.5991, 0.7704], ["O", 0.304, 0.5163, 0.9431], ["O", 0.6585, 0.0605, 0.4923], ["O", 0.1311, 0.5585, 0.4763], ["Ti", 0.5536, 0.7505, 0.6322], ["O", 0.9851, 0.296, 0.8475], ["O", 0.8085, 0.0732, 0.9416], ["Ti", 0.9581, 0.8627, 0.5472], ["Ti", 0.1865, 0.9111, 0.6142], ["Al", 0.7535, 0.2197, 0.9467], ["Al", 0.8907, 0.3795, 0.8141], ["O", 0.0571, 0.3053, 0.9328], ["Ti", 0.1596, 0.1673, 0.9278], ["Ti", 0.3718, 0.931, 0.7059], ["O", 0.1846, 0.7168, 0.8949], ["O", 0.4042, 0.009, 0.876], ["Ti", 0.4273, 0.4233, 0.9226], ["O", 0.5261, 0.5051, 0.7239], ["O", 0.5478, 0.1829, 0.638], ["Ti", 0.286, 0.7289, 0.5652], ["O", 0.7505, 0.6986, 0.817], ["O", 0.4285, 0.3374, 0.9692], ["O", 0.3877, 0.9834, 0.5026], ["O", 0.9002, 0.0278, 0.5198], ["O", 0.4984, 0.616, 0.6589], ["O", 0.6925, 0.7702, 0.6523], ["O", 0.2763, 0.464, 0.7844], ["Ti", 0.1355, 0.2374, 0.5508], ["O", 0.0825, 0.629, 0.8047], ["O", 0.8822, 0.5065, 0.7803], ["O", 0.785, 0.5616, 0.9411], ["O", 0.5294, 0.3635, 0.7993], ["O", 0.1375, 0.5833, 0.7232], ["O", 0.1331, 0.0155, 0.4814], ["O", 0.8751, 0.8577, 0.5962], ["O", 0.0868, 0.0034, 0.6435], ["O", 0.2279, 0.0229, 0.7285], ["O", 0.9253, 0.4833, 0.6919], ["Ti", 0.4124, 0.7714, 0.7923], ["Al", 0.8216, 0.5024, 0.7301], ["Ti", 0.6423, 0.6256, 0.9269], ["O", 0.9198, 0.2819, 0.7682], ["Ti", 0.3738, 0.3874, 0.8194], ["O", 0.7106, 0.8897, 0.7491], ["O", 0.2478, 0.0314, 0.9435], ["O", 0.6661, 0.0436, 0.6757], ["Al", 0.5762, 0.368, 0.745], ["O", 0.0962, 0.1439, 0.9824], ["O", 0.9657, 0.7128, 0.8606], ["O", 0.03, 0.4676, 0.5402]]}, "structure_after_r2scan": {"lattice_angstrom": [[11.782, 0.0, 0.0], [0.0, 11.782, 0.0], [0.0, 0.0, 32.138]], "sites_fractional": [["Ga", 0.9785, 0.9845, 0.4672], ["In", 0.2707, 0.2698, 0.4517], ["Ga", 0.0068, 0.4847, 0.4473], ["In", 0.1995, 0.7183, 0.4567], ["Ga", 0.5303, 0.9696, 0.4765], ["In", 0.7678, 0.2816, 0.4527], ["Ga", 0.4524, 0.5023, 0.4624], ["In", 0.7872, 0.7559, 0.4596], ["As", 0.1191, 0.3621, 0.4036], ["As", 0.4013, 0.1175, 0.4186], ["As", 0.0984, 0.8702, 0.4108], ["As", 0.3719, 0.6354, 0.4129], ["As", 0.5958, 0.3813, 0.4181], ["As", 0.8859, 0.1234, 0.4157], ["As", 0.6212, 0.8638, 0.4176], ["As", 0.8895, 0.6202, 0.4091], ["Ga", 0.995, 0.2404, 0.3642], ["In", 0.2514, 0.0001, 0.3712], ["Ga", 0.9998, 0.748, 0.3635], ["In", 0.2517, 0.5028, 0.3647], ["Ga", 0.4955, 0.2456, 0.3681], ["In", 0.7466, 0.9986, 0.3692], ["Ga", 0.5007, 0.7507, 0.3676], ["In", 0.7408, 0.4955, 0.3681], ["As", 0.1151, 0.125, 0.3208], ["As", 0.385, 0.375, 0.3208], ["As", 0.1151, 0.625, 0.3208], ["As", 0.385, 0.875, 0.3208], ["As", 0.6151, 0.125, 0.3208], ["As", 0.885, 0.375, 0.3208], ["As", 0.6151, 0.625, 0.3208], ["As", 0.885, 0.875, 0.3208], ["Ga", 0.0, 0.0, 0.2749], ["In", 0.25, 0.25, 0.2749], ["Ga", 0.0, 0.5, 0.2749], ["In", 0.25, 0.75, 0.2749], ["Ga", 0.5, 0.0, 0.2749], ["In", 0.75, 0.25, 0.2749], ["Ga", 0.5, 0.5, 0.2749], ["In", 0.75, 0.75, 0.2749], ["As", 0.1151, 0.375, 0.2291], ["As", 0.385, 0.125, 0.2291], ["As", 0.1151, 0.875, 0.2291], ["As", 0.385, 0.625, 0.2291], ["As", 0.6151, 0.375, 0.2291], ["As", 0.885, 0.125, 0.2291], ["As", 0.6151, 0.875, 0.2291], ["As", 0.885, 0.625, 0.2291], ["Ga", 0.0, 0.25, 0.1833], ["In", 0.25, 0.0, 0.1833], ["Ga", 0.0, 0.75, 0.1833], ["In", 0.25, 0.5, 0.1833], ["Ga", 0.5, 0.25, 0.1833], ["In", 0.75, 0.0, 0.1833], ["Ga", 0.5, 0.75, 0.1833], ["In", 0.75, 0.5, 0.1833], ["As", 0.1151, 0.125, 0.1375], ["As", 0.385, 0.375, 0.1375], ["As", 0.1151, 0.625, 0.1375], ["As", 0.385, 0.875, 0.1375], ["As", 0.6151, 0.125, 0.1375], ["As", 0.885, 0.375, 0.1375], ["As", 0.6151, 0.625, 0.1375], ["As", 0.885, 0.875, 0.1375], ["Ga", 0.9938, 0.0024, 0.092], ["In", 0.2493, 0.252, 0.0899], ["Ga", 0.0022, 0.4975, 0.092], ["In", 0.2489, 0.7517, 0.0914], ["Ga", 0.4986, 0.0027, 0.0926], ["In", 0.7427, 0.259, 0.0903], ["Ga", 0.5104, 0.5, 0.0906], ["In", 0.7535, 0.7462, 0.0897], ["As", 0.1125, 0.3772, 0.0423], ["As", 0.3838, 0.12, 0.0446], ["As", 0.0992, 0.8647, 0.0461], ["As", 0.3999, 0.6403, 0.0474], ["As", 0.6035, 0.3721, 0.042], ["As", 0.8941, 0.1398, 0.0475], ["As", 0.6178, 0.8851, 0.0465], ["As", 0.887, 0.6107, 0.0441], ["Ga", 0.9962, 0.2642, 0.9898], ["In", 0.2144, 0.0149, 0.0082], ["Ga", 0.0232, 0.7125, 0.0001], ["In", 0.2617, 0.5125, 0.0084], ["Ga", 0.4889, 0.1999, 0.9844], ["In", 0.7398, 0.0328, 0.0069], ["Ga", 0.4935, 0.7794, 0.9992], ["In", 0.7693, 0.4653, 0.9984], ["O", 0.2584, 0.5742, 0.55], ["O", 0.329, 0.4208, 0.4849], ["Ti", 0.901, 0.3594, 0.5348], ["O", 0.8732, 0.0664, 0.8497], ["O", 0.8452, 0.313, 0.9698], ["Ti", 0.0205, 0.4057, 0.8905], ["Ti", 0.514, 0.4438, 0.6629], ["Al", 0.5255, 0.9791, 0.8489], ["O", 0.7471, 0.2951, 0.8143], ["O", 0.1202, 0.7999, 0.7443], ["O", 0.5641, 0.4893, 0.9296], ["Ti", 0.4781, 0.6502, 0.7163], ["Ti", 0.2482, 0.3417, 0.6339], ["Al", 0.7234, 0.5323, 0.6029], ["Ti", 0.5847, 0.6906, 0.5335], ["O", 0.5505, 0.8483, 0.5199], ["O", 0.0576, 0.1642, 0.7049], ["Ti", 0.6114, 0.2596, 0.842], ["O", 0.7212, 0.3786, 0.7356], ["O", 0.9277, 0.8395, 0.4872], ["Ti", 0.3919, 0.1765, 0.8825], ["O", 0.6229, 0.6395, 0.5883], ["Ti", 0.6505, 0.7714, 0.86], ["O", 0.6556, 0.9412, 0.875], ["O", 0.6455, 0.4425, 0.6352], ["O", 0.7369, 0.6203, 0.7251], ["Ti", 0.9615, 0.5732, 0.5781], ["Al", 0.0064, 0.1376, 0.8443], ["O", 0.7246, 0.6921, 0.514], ["O", 0.3831, 0.4614, 0.8654], ["Al", 0.7634, 0.2433, 0.7584], ["O", 0.4604, 0.1091, 0.9384], ["O", 0.2053, 0.3492, 0.5776], ["O", 0.901, 0.3963, 0.4767], ["O", 0.7348, 0.078, 0.5852], ["O", 0.4426, 0.0523, 0.7082], ["Ti", 0.9732, 0.7959, 0.7277], ["Ti", 0.8458, 0.7645, 0.6437], ["Ti", 0.8989, 0.6578, 0.9129], ["O", 0.5486, 0.8975, 0.6123], ["O", 0.755, 0.7345, 0.9006], ["Ti", 0.5491, 0.1561, 0.6956], ["O", 0.838, 0.6218, 0.6169], ["Ti", 0.7622, 0.9756, 0.7134], ["O", 0.2816, 0.9488, 0.6574], ["O", 0.1315, 0.88, 0.8237], ["Ti", 0.2302, 0.9722, 0.5212], ["O", 0.2434, 0.1923, 0.6497], ["Ti", 0.1679, 0.0797, 0.6771], ["O", 0.2795, 0.7008, 0.815], ["Ti", 0.763, 0.0584, 0.8858], ["O", 0.09, 0.9134, 0.5604], ["Ti", 0.719, 0.7275, 0.7635], ["O", 0.647, 0.1782, 0.983], ["Ti", 0.7644, 0.0973, 0.5302], ["O", 0.0693, 0.101, 0.7956], ["O", 0.7798, 0.2518, 0.5178], ["O", 0.5673, 0.1176, 0.8333], ["O", 0.605, 0.6918, 0.9754], ["O", 0.979, 0.2429, 0.5593], ["O", 0.8975, 0.7238, 0.7702], ["O", 0.155, 0.4615, 0.8806], ["Ti", 0.1945, 0.4644, 0.5198], ["O", 0.499, 0.3096, 0.6992], ["O", 0.8195, 0.1086, 0.7372], ["O", 0.513, 0.5852, 0.5045], ["O", 0.3863, 0.4105, 0.6349], ["O", 0.621, 0.1988, 0.7464], ["O", 0.5136, 0.8448, 0.8268], ["O", 0.9496, 0.7503, 0.951], ["Ti", 0.1692, 0.5781, 0.9229], ["Ti", 0.0481, 0.5319, 0.677], ["O", 0.9112, 0.4841, 0.8538], ["Ti", 0.4603, 0.9187, 0.5613], ["O", 0.3388, 0.2315, 0.8321], ["O", 0.9843, 0.9576, 0.7479], ["O", 0.1468, 0.6327, 0.9797], ["Ti", 0.6057, 0.0543, 0.6137], ["O", 0.3044, 0.9117, 0.5752], ["Al", 0.3844, 0.9806, 0.9328], ["O", 0.4199, 0.8658, 0.9623], ["O", 0.8622, 0.8808, 0.6883], ["O", 0.0875, 0.094, 0.8857], ["O", 0.0557, 0.5662, 0.6195], ["O", 0.5085, 0.0611, 0.5686], ["O", 0.5533, 0.6823, 0.8843], ["Ti", 0.9785, 0.1349, 0.7497], ["O", 0.1945, 0.753, 0.6112], ["O", 0.4599, 0.8038, 0.6863], ["O", 0.9685, 0.7043, 0.68], ["O", 0.5484, 0.7118, 0.7628], ["O", 0.5056, 0.2918, 0.8844], ["O", 0.1472, 0.4097, 0.6652], ["O", 0.1536, 0.2987, 0.5012], ["Ti", 0.1292, 0.7357, 0.8424], ["O", 0.3454, 0.6588, 0.7427], ["O", 0.0079, 0.5375, 0.9266], ["O", 0.2143, 0.1039, 0.5537], ["O", 0.2784, 0.2365, 0.9113], ["Al", 0.9321, 0.6081, 0.814], ["O", 0.3574, 0.8821, 0.7638], ["O", 0.437, 0.7394, 0.5768], ["O", 0.2414, 0.7901, 0.5146], ["O", 0.7133, 0.211, 0.8923], ["O", 0.8211, 0.4613, 0.5681], ["Ti", 0.1292, 0.9419, 0.7705], ["O", 0.9844, 0.7029, 0.55], ["Ti", 0.2136, 0.5885, 0.7698], ["O", 0.3052, 0.5134, 0.9436], ["O", 0.6547, 0.0552, 0.4943], ["O", 0.1288, 0.5555, 0.4774], ["Ti", 0.5511, 0.7428, 0.6313], ["O", 0.9817, 0.2859, 0.8483], ["O", 0.8063, 0.0697, 0.9406], ["Ti", 0.9524, 0.856, 0.5478], ["Ti", 0.1809, 0.9052, 0.613], ["Al", 0.7512, 0.2157, 0.9465], ["Al", 0.8886, 0.3696, 0.8147], ["O", 0.0516, 0.2952, 0.9335], ["Ti", 0.1522, 0.1554, 0.9288], ["Ti", 0.3654, 0.9236, 0.7055], ["O", 0.184, 0.7073, 0.8943], ["O", 0.4001, 0.0066, 0.8766], ["Ti", 0.4301, 0.4236, 0.9219], ["O", 0.5211, 0.4984, 0.7232], ["O", 0.5494, 0.1784, 0.6389], ["Ti", 0.2839, 0.7229, 0.5651], ["O", 0.724, 0.6921, 0.8186], ["O", 0.4279, 0.3341, 0.9673], ["O", 0.3845, 0.9799, 0.504], ["O", 0.8962, 0.0214, 0.5209], ["O", 0.4931, 0.6093, 0.6583], ["O", 0.6889, 0.7609, 0.6535], ["O", 0.2776, 0.4545, 0.7838], ["Ti", 0.1328, 0.2309, 0.5509], ["O", 0.0858, 0.6147, 0.8053], ["O", 0.8806, 0.4953, 0.7805], ["O", 0.7866, 0.5561, 0.9406], ["O", 0.5253, 0.3561, 0.7993], ["O", 0.1315, 0.571, 0.7235], ["O", 0.1288, 0.0141, 0.4834], ["O", 0.8734, 0.8504, 0.5981], ["O", 0.08, 0.9972, 0.6422], ["O", 0.2183, 0.0107, 0.7285], ["O", 0.9175, 0.4727, 0.6919], ["Ti", 0.4084, 0.7664, 0.7915], ["Al", 0.8164, 0.4934, 0.7308], ["Ti", 0.6435, 0.625, 0.9293], ["O", 0.9149, 0.2713, 0.7691], ["Ti", 0.3721, 0.3795, 0.8204], ["O", 0.7062, 0.8816, 0.7521], ["O", 0.2439, 0.0212, 0.9442], ["O", 0.6595, 0.032, 0.6772], ["Al", 0.5706, 0.3612, 0.745], ["O", 0.0968, 0.1391, 0.9846], ["O", 0.9649, 0.7025, 0.8591], ["O", 0.0288, 0.4619, 0.5412]]}, "definitions": "The barrier for holes is the channel's valence edge less the insulator's, and that for electrons is the insulator's conduction edge less the channel's. By our own rule, the glass's valence edge passes over one filled level for every 20 anions, which in oxides usually puts it 0.2 to 0.7 eV under the highest, and with nitrogen can put it further. Its conduction edge passes over up to as many empty levels that are spread over fewer than ten atoms.", "run_times": ["r²SCAN and HSE06 on the channel's crystal in our DFT code (8 atoms): 279 s on 16 vCPUs (AMD EPYC).", "melt, quench and vibrations of the glass with PET-MAD, 6 runs (116 atoms): 2,775 to 2,867 s each on 4 vCPUs (AMD EPYC).", "r²SCAN relaxation of the glass in our DFT code, 6 runs (116 atoms): 217 to 786 s each on 16 vCPUs (AMD EPYC, Intel Xeon).", "levels of the glass in our DFT code, once with HSE06 and twice with dielectric-dependent PBE0, 6 runs (116 atoms): 371 to 501 s each on 16 vCPUs (AMD EPYC, Intel Xeon).", "melt and quench of the insulator on the channel with PET-MAD, 10 runs (245 atoms): 866 to 1,718 s each on 16 vCPUs (AMD EPYC, Intel Xeon).", "r²SCAN relaxation of the stack in our DFT code, 10 runs (245 atoms): 226 to 738 s each on 16 vCPUs (AMD EPYC, Intel Xeon)."]}